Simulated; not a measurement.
{"formula": "CuPdPtSe4", "space_group": "Imma", "property": "optical response and colour of a metal", "method": {"name": "r²SCAN", "program": "dft", "known_error": "In our tests on 21 metals, its reflectance near 633 nm missed the measured one by 4 percentage points in the median, but by 19 to 28 in copper, TiN and AuAl₂, and in an earlier test by 38 in VN."}, "notes": ["The spectrum is that of independent particles, without local fields or spin–orbit coupling. The free electrons' damping isn't calculated, but taken as 0.1 eV. The transitions between bands are smeared by 0.1 eV, and their lifetimes, which would smooth peaks and dips, are left out.", "A reflectance is a flat surface's at normal incidence, and the colour is that of its mirror reflection in daylight. They and ε are means over polarisations. The film is free-standing and has that mean ε, and the sunlight is AM1.5G. The sphere is far smaller than the wavelength, and a value for a range is a mean over photon energy.", "The lowest plasmon is taken as the first energy at which ε₁ rises through zero with an ε₂ under 2, or under 5 if that zero is sharp. The strongest peak of energy loss can lie far higher. Over 8 eV ε₁ often grazes zero, so the plasmon can be many eV wide, and another zero could have counted. Its energy hasn't been tested against measurement."], "values": {"unscreened_plasma_energy_of_free_electrons_eV": 2.85, "least_unscreened_plasma_energy_over_polarisations_eV": 2.74, "polarisation_of_plasmon_and_onset": "none, as they are those of the mean ε", "lowest_plasmon_eV": 19.14, "interband_onset_eV": null, "reflectance_percent": {"450 nm": 48, "550 nm": 52, "633 nm": 48, "650 nm": 48}, "permittivity_at_633_nm": {"ε1": 5.2, "ε2": 18}, "interband_ε2": {"0.5 eV": 39, "0.75 eV": 16, "1 eV": 11, "1.25 eV": 15, "1.5 eV": 18, "2 eV": 17, "3 eV": 10, "5 eV": 5.4}, "colour_CIELAB": {"L*": 77, "a*": -5, "b*": 2, "C*": 5}, "sunlight_absorbed_by_an_opaque_piece_percent": 51, "daylight_through_a_10_nm_film_percent": 24, "width_of_hyperbolic_range_eV": 0.0, "absorption_of_a_small_sphere_in_water_um2_per_um3": {"400 to 700 nm": 18, "700 to 1350 nm": 5.7}, "mean_interband_ε2_from_800_to_2500_nm": 17}, "structure": {"cell": {"a": 7.318, "b": 7.449, "c": 10.533}, "sites": [["Cu", "4e", 0, 0.25, 0.6346], ["Pd", "4c", 0.25, 0.25, 0.25], ["Pt", "4a", 0, 0, 0], ["Se", "8h", 0, 0.0153, 0.2388], ["Se", "8i", 0.2335, 0.25, 0.0064]], "relaxed_in": "r²SCAN", "starting_structure": "a calculated one from the Alexandria database"}, "ground_state": {"method": "r²SCAN", "program": "dft", "energy_above_hull_meV_per_atom": 26, "magnetic_order": "none"}, "notes_on_the_results": {"notes": ["The free electrons' plasma energy is 2.85 eV (2.7 along a, 2.9 along b and 3.0 along c). The mean ε₁ first rises through zero at 0.88 eV, but with an ε₂ of 13 that is too damped to count as a plasmon. The lowest zero that is sharp, or has little loss, is the plasmon at 19.14 eV.", "Up to 8 eV, the mean ε₂ of the transitions between bands has local peaks of 20 at 2.2 eV and 6.4 at 6.2 eV. It is already over 1 at 0.3 eV, the lowest energy that is looked at, so no onset is given. A clear window, in which it stays under 1 just above the plasmon, is looked for only where the plasmon lies under 5 eV.", "At 633 nm, depending on the polarisation, it reflects 49% along a, 49% along b and 45% along c, a contrast of 4 points.", "Between 0.5 and 5 eV, a small sphere of it in water absorbs with its most prominent peak at 3.72 eV, where its cross-section for each volume is 59 μm² per μm³ and ε is −0.71 + 5.1i. The sphere's plasmon needs ε₁ near −3.5 and a small ε₂.", "From 7.40 eV to 8 eV, the highest that is looked at, ε₁ is negative for one polarisation and positive for another, and that is the widest of several such stretches. But to count as hyperbolic it has to be larger in size than ε₂ in both, and no such range is 0.05 eV wide. Within that stretch it comes nearest at 7.70 eV, where ε is 0.47 + 4.6i along a, −0.48 + 4.6i along b and 0.21 + 4.2i along c."]}, "run_times": {"this_property": ["r²SCAN single point with independent-particle optics (14 atoms, 192 k-points, 48-point k-mesh for the optics, 223 bands, k·p interpolation between the k-points): 4.2 min on 4 vCPUs (Intel Xeon)."]}}